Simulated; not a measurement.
{"formula": "K2Te2", "space_group": "P6_3/mmc", "property": "Seebeck coefficient against doping and temperature", "of": {"carriers": "holes"}, "method": {"name": "Boltzmann equation at a constant relaxation time, on r²SCAN's bands with spin–orbit coupling and without rVV10", "program": "The DFT code and BoltzTraP2 26.3.1", "known_error": "In our tests on 18 doped crystals with gaps under 1 eV in r²SCAN, it missed 76 measured coefficients by 24 μV/K in the median, and nine in ten by under 100. Our checks add no k-points between the lines that a note describes, so a value can occasionally be off by several times what they show, above all where many bands cross near an edge, as in a supercell."}, "notes": ["Each mass is that of one parabolic band with as many holes and the same conductivity or Seebeck coefficient. Those are of the holes alone, and count the undoped crystal's own among them.", "The values without an axis are for grains of all orientations side by side.", "While one sign of carrier conducts, the coefficient depends on how the relaxation time changes with energy, and not on its length. The second set of values has scattering in proportion to the density of states, which in doped crystals missed measurements by more, nearly always falling short, and sometimes had the wrong sign.", "The highest power factor is sought among the dopings of 10¹⁷ to 10²¹ per cm³ that give the coefficient the carriers' own sign, and leave the Fermi level within 0.5 eV of the gap.", "Doping only moves the Fermi level in the static crystal's bands, which is crude at 10²¹ per cm³. Phonon drag and polarons are left out, and whether the crystal can be so doped or so heated isn't calculated.", "The remaining notes are on the crystal's structure and ground state.", "A real form can lie above another if it is made at high pressure or temperature. DFT can also misrank two forms, as r²SCAN puts rutile above anatase, and hcp Co above bcc.", "Without spin–orbit coupling, a narrow gap in r²SCAN+rVV10 of a compound of Sb, Te, Hg or Tl can be too wide as well as too narrow.", "With spin–orbit coupling a gap in r²SCAN+rVV10 is usually too narrow, so it needn't be nearer the real one than the gap without."], "caution": "Some of these results are doubtful; see the notes after them.", "values": {"net_doping_per_cm3": [1e+18, 1e+19, 1e+20, 1e+21], "seebeck_coefficient_microvolt_per_K": {"300 K": [435, 244, 95, 34], "600 K": [544, 351, 176, 67], "900 K": [145, 411, 238, 94]}, "seebeck_coefficient_with_scattering_by_density_of_states_microvolt_per_K": {"300 K": [372, 182, 39, -15], "600 K": [463, 272, 95, -14], "900 K": [-61, 312, 147, 4]}, "seebeck_coefficient_by_axis_microvolt_per_K": {"a": {"300 K": [430, 238, 87, 23], "600 K": [530, 336, 159, 45], "900 K": [186, 391, 215, 69]}, "c": {"300 K": [447, 256, 108, 43], "600 K": [568, 376, 201, 85], "900 K": [98, 436, 266, 114]}}, "conductivity_over_relaxation_time_1e18_per_ohm_m_s": {"300 K": [0.038, 0.37, 3.0, 16], "600 K": [0.029, 0.28, 2.5, 14], "900 K": [0.046, 0.21, 1.9, 12]}, "conductivity_over_relaxation_time_by_axis_1e18_per_ohm_m_s": {"a": {"300 K": [0.038, 0.37, 2.8, 11], "600 K": [0.027, 0.26, 2.2, 9.5], "900 K": [0.037, 0.18, 1.6, 8.0]}, "c": {"300 K": [0.037, 0.36, 3.3, 26], "600 K": [0.032, 0.32, 3.0, 23], "900 K": [0.063, 0.27, 2.6, 19]}}, "undoped_seebeck_coefficient_microvolt_per_K": {"600 K": -201, "900 K": -180}, "undoped_seebeck_coefficient_with_scattering_by_density_of_states_microvolt_per_K": {"600 K": -380, "900 K": -294}, "undoped_seebeck_coefficient_by_axis_microvolt_per_K": {"a": {"600 K": -120, "900 K": -127}, "c": {"600 K": -299, "900 K": -235}}, "undoped_conductivity_over_relaxation_time_1e18_per_ohm_m_s": {"600 K": 0.0024, "900 K": 0.047}, "undoped_conductivity_over_relaxation_time_by_axis_1e18_per_ohm_m_s": {"a": {"600 K": 0.002, "900 K": 0.036}, "c": {"600 K": 0.0033, "900 K": 0.069}}, "undoped_carriers_of_each_sign_per_cm3": {"600 K": 3.1e+16, "900 K": 7.3e+17}, "fermi_level_below_the_valence_band_top_eV": {"300 K": [-0.07, 0.0, 0.1, 0.31], "600 K": [-0.2, -0.08, 0.06, 0.29], "900 K": [-0.34, -0.19, 0.0, 0.25]}, "conductivity_mass_in_electron_masses": {"300 K": [0.74, 0.77, 0.95, 1.8], "600 K": [0.98, 1.0, 1.1, 2.0], "900 K": [1.3, 1.3, 1.5, 2.4]}, "seebeck_mass_in_electron_masses": {"300 K": [0.64, 0.65, 0.73, 1.1], "600 K": [0.76, 0.77, 0.84, 1.1], "900 K": [0.9, 0.9, 0.95, 1.1]}, "highest_power_factor_over_relaxation_time_1e10_W_per_m_K2_s": {"300 K": 2.8, "600 K": 8.2, "900 K": 13}, "doping_at_that_power_factor_per_cm3": {"300 K": 5e+19, "600 K": 3e+20, "900 K": 3e+20}, "seebeck_coefficient_at_that_power_factor_microvolt_per_K": {"300 K": 136, "600 K": 124, "900 K": 154}, "gap_of_these_bands_eV": 0.73}, "structure": {"cell": {"a": 5.557, "c": 12.147}, "sites": [["K", "2a", 0, 0, 0], ["K", "2c", "1/3", "2/3", 0.25], ["Te", "4f", "1/3", "2/3", 0.6342]], "relaxed_in": "r²SCAN+rVV10", "starting_structure": "a calculated one from the Materials Project"}, "ground_state": {"method": "r²SCAN+rVV10", "program": "dft", "energy_above_hull_meV_per_atom": 17, "magnetic_order": "none"}, "notes_on_the_results": {"notes": ["The undoped crystal's own electrons and holes change the coefficient by 10 μV/K or more up to 10¹⁹ per cm³ at 900 K, and the second set's often at heavier doping and lower temperature too. Those values hang on the gap, and on giving electrons and holes the same relaxation time. r²SCAN usually makes a gap too narrow. HSE06 gives these bands a gap of 1.19 eV.", "The bands have a gap of 0.73 eV, against a gap of 0.97 eV without spin–orbit coupling.", "The sums count the calculated bands' states within 1.2 eV of the band edges, with BoltzTraP2's limit on the Fermi function's argument (fd._FD_XMAX) set to 60. For the second set, our script finds the mean squared velocity at each energy in bins of 0.005 meV, on up to eight randomly shifted k-meshes.", "BoltzTraP2 interpolated the bands from 112 k-points that symmetry leaves distinct, and misses further points near the edges by about 1 meV. The crystal's lattice planes lie up to 12.1 Å apart, so each k-point near a band edge was put on a line of 12 across the zone, at right angles to those planes. As a check, the sums were repeated with lines of half as many, and with a Fourier series that is smoother from one line to the next, each time with other random shifts. That changes the given tables of Seebeck coefficients and conductivities by 3% or less, with a coefficient's size taken as at least 86 μV/K and at most 500.", "The undoped values hang on the gap, and the coefficient above all on the assumption that electrons and holes have the same relaxation time. At 600 K they hold only for a perfect crystal, since a real one's defects can outnumber so few carriers. At 300 K so few carriers cross the gap that they aren't given.", "The remaining notes are on the crystal's structure and ground state.", "The crystal lies 17 meV per atom above another structure of this formula, one built by analogy with a form of RbTe, in space group Pbam."]}, "run_times": {"this_property": ["r²SCAN single point, 2 runs (8 atoms): 7 s (32 k-points) and 8 s (147 k-points) on 4 vCPUs (AMD EPYC).", "r²SCAN single point with band energies, 2 runs (8 atoms, 108 k-points): 11 s (bands at 3 k-points) and 19 s (bands at 60 k-points) on 4 vCPUs (AMD EPYC).", "r²SCAN+SOC single point with band energies, 3 runs (8 atoms, 81 k-points): from 7 s (bands at 13 k-points) to 14 s (bands at 30 k-points) on 16 vCPUs (AMD EPYC), summing to 30 s.", "r²SCAN+SOC single point with band energies (8 atoms, 81 k-points, bands at 79 k-points): 2.3 min on 4 vCPUs (Intel Xeon).", "BoltzTraP2, band interpolation and Boltzmann transport, 3 runs (8 atoms, 6 bands): from 12 s to 16 s (both of those: 112 irreducible k-points) on 4 vCPUs (Intel Xeon), summing to 42 s.", "Together these used 23 vCPU-minutes."]}}